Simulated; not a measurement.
{"formula": "Cs3PuBr6", "space_group": "P2_1/c", "property": "magnetic ground state among collinear orders", "method": {"name": "r²SCAN+U (U = 1 eV on Pu)", "program": "dft", "known_error": "Our tests don't give its error for the magnetic order of a compound of Np or Pu, and it can choose the wrong order, or give one to a crystal that really has none."}, "notes": ["The moments are spins alone, and a site's is that within a sphere whose radius is about 0.4 of its atom's shortest bond.", "The values with spin–orbit coupling rest on a further run, with no atom moved and the spins started along c. All the others leave it out. A small change in an actinide's spin doesn't show that the coupling matters little.", "The moments on plutonium are the spins alone, without the orbital moment, which opposes the spin and is usually as large or larger. The real moments on plutonium, and their order, may be quite different, or they may vanish. With five 5f electrons plutonium's real moment is about 1 μB at most, and with six it is zero, so a larger spin here doesn't mean a larger real moment.", "With spin–orbit coupling a gap in r²SCAN+U is usually too narrow, so it needn't be nearer the real one than the gap without."], "caution": "Some of these results are doubtful; see the notes after them.", "values": {"magnetic_order": "ferromagnetic", "kind_of_order_is_decided_in_this_method": false, "net_moment_μB_per_formula_unit": 5.0, "magnetisation_T": 0.13, "site_moments_μB": {"Pu": 4.81}, "with_spin_orbit": {"sizes_of_spin_moments_μB": {"Pu": 4.64}, "net_spin_moment_μB_per_formula_unit": 4.86}, "without_it_on_the_same_k_points": {"sizes_of_spin_moments_μB": {"Pu": 4.81}, "net_spin_moment_μB_per_formula_unit": 5.0}}, "structure": {"cell": {"a": 8.365, "b": 9.081, "c": 14.869, "beta": 126.37}, "sites": [["Cs", "2a", 0, 0, 0], ["Cs", "4e", 0.2755, 0.0758, 0.7448], ["Pu", "2d", 0.5, 0, 0.5], ["Br", "4e", 0.1541, 0.0534, 0.2761], ["Br", "4e", 0.2656, 0.6694, 0.0467], ["Br", "4e", 0.4104, 0.2324, 0.0711]], "relaxed_in": "r²SCAN+U (U = 1 eV on Pu)", "starting_structure": "a calculated one from the Alexandria database"}, "ground_state": {"method": "r²SCAN+U", "program": "dft", "energy_above_hull_meV_per_atom": 21}, "notes_on_the_results": {"notes": ["The crystal lies 21 meV per atom above another structure of this formula, one built by analogy with a form of Cs₃LaBr₆, in space group P2_1/c too but with its atoms arranged differently.", "The magnetic order is undecided, since the lowest states are too close to rank with confidence. One of them has opposed spins and no net moment, and the values are for another. The spins lie 8.4 Å or more apart and hardly couple, so they would be paramagnetic at all but the lowest temperatures.", "This is the lowest state found from six collinear starts. With the full k-points, and relaxed only where that promised a gain, the best other state, in which the share of Pu–Pu pairs that are opposed is all at 8.37 Å and none at 8.49 Å, lies within 0.1 meV per Pu of it.", "The electrons with a U may settle in several states, and this is the lowest that a search found in this cell."]}}